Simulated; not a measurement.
{"formula": "Ca2CuGa3", "space_group": "Cm", "property": "orbital make-up of the electronic states", "method": {"name": "r²SCAN, with Löwdin's projections of the states", "program": "our DFT code", "known_error": "In our tests on 61 crystals, our DFT code and VASP agreed within 0.05 eV on a centre and 1 point on a share nine times in ten, but another choice of orbitals often changes a share by 10 to 60% of itself, and typically moves a centre by 0.1 eV, or by 0.3 for an early metal's d and 0.7 for a metal's p."}, "notes": ["Our DFT code projects the states on free atoms' orbitals, made orthogonal by Löwdin's method, and our own script averages over energy, so counts and shares are approximate.", "A shell's centre is the mean energy of the middle 80% of its filled states, over all its element's atoms, and its marks are the means around their 10% and 90% points. Its count includes its share of the bonds, so a formally empty shell has one too.", "Energies are from the Fermi level, and states are counted down to −12 eV, or −17 for Ga 4s and Ga 4p. A shell may have gaps between its marks, so its centre is a mean and needn't be a level. Weight in a distant band can pull a mark far out, and the centre too.", "Densities of states are of both spins, and are converged to about 5%, except beside narrow peaks and in dips. Those at the Fermi level are averaged over about 0.1 eV, so beside a steep edge they take in its tail.", "The rest of the states lies in shells that aren't named, such as most elements' outer s, or in no orbital, as between the atoms. Most metals' empty p shells aren't projected on, so their neighbours' counts and shares take in part of that weight.", "The empty d shell of Ca is projected on for the shares, and not for the counts.", "The d shell of Ca is wide enough to take in part of the neighbours' states, so its weight at the Fermi level can be too high."], "structure": {"cell": {"a": 10.512, "b": 4.372, "c": 7.216, "beta": 132.99}, "sites": [["Ca", "2a", 0, 0, 0], ["Ca", "2a", 0.0935, 0, 0.5946], ["Cu", "2a", 0.3802, 0, 0.5711], ["Ga", "2a", 0.3845, 0, 0.1989], ["Ga", "2a", 0.7006, 0, 1.0043], ["Ga", "2a", 0.7188, 0, 0.4093]], "relaxed_in": "r²SCAN", "starting_structure": "a calculated one from the Alexandria database"}, "values": {"filled_shells": {"Cu 3d": {"electrons_per_atom": 9.8, "centre_eV": -3.06, "lower_mark_eV": -3.4, "upper_mark_eV": -2.5}, "Ga 4s": {"electrons_per_atom": 1.3, "centre_eV": -6.35, "lower_mark_eV": -8.8, "upper_mark_eV": -2.3}, "Ga 4p": {"electrons_per_atom": 2.7, "centre_eV": -2.46, "lower_mark_eV": -6.5, "upper_mark_eV": -0.5}}, "states_at_the_fermi_level_per_eV_per_atom": 0.48, "mean_states_per_eV_per_atom_in_ranges_from_the_fermi_level": {"−1.5 to 0 eV": 0.46, "−0.3 to 0 eV": 0.41, "0 to 0.3 eV": 0.41, "0 to 1.5 eV": 0.39}, "shares_at_the_fermi_level_percent": {"Ga 4p": 53, "Ca 3d": 31, "Cu 3d": 4, "Ga 4s": 4, "the rest": 8}, "states_at_the_fermi_level_per_eV_per_atom_of_its_element": {"Ca 3d": 0.45, "Cu 3d": 0.12, "Ga 4s": 0.035, "Ga 4p": 0.51}}, "ground_state": {"method": "r²SCAN", "program": "our DFT code", "energy_above_hull_meV_per_atom": 0, "magnetic_order": "none"}, "notes_on_the_results": {"notes": ["Within 1.5 eV of the Fermi level the density of states, per eV and atom and averaged over about 0.1 eV, is highest (0.63) at −1.10 eV. Within 1.5 eV of the Fermi level it is lowest (0.23) at +0.75 eV."]}, "run_times": {"this_property": ["Our DFT code, r²SCAN single point with density of states, 2 runs (6 atoms, 9×9×9 k-mesh, 17×17×17 k-mesh for the density of states): 65 to 82 s each on 16 vCPUs (AMD EPYC).", "Of these, the runs added for the analysis of the shells (methods run: r²SCAN) used 17 vCPU-minutes.", "Of these, the runs added for the analysis of the Fermi level (methods run: r²SCAN) used 22 vCPU-minutes.", "A calculation may also rest on runs that weren't added for it."]}}